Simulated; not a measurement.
{"formula": "C10H16CdN6NiO2", "space_group": "C2/c", "property": "lattice thermal conductivity", "of": {"temperature_K": 600}, "method": {"name": "the phonons' Boltzmann equation with three-phonon, four-phonon and isotope scattering, and wave-like tunnelling between branches, on forces from r²SCAN+rVV10", "program": "The DFT code, phono3py 4.13 and FourPhonon 1.3, with our own scripts for the force constants", "known_error": "In our tests near 300 K, some in PBEsol, crystals that were too anharmonic for this method or had imaginary modes came out at 0.3 to 4 times the measured value."}, "notes": ["An element's sites are numbered in the order in which the structure lists them.", "Wavevectors q are in the reciprocal axes of the conventional cell.", "The remaining notes are on the crystal's structure and ground state.", "The gap in r²SCAN+rVV10 is typically 20 to 30% too narrow, by our tests."], "caution": "Some of these results are doubtful; see the notes after them.", "structure": {"cell": {"a": 10.858, "b": 10.297, "c": 13.978, "beta": 109.09}, "sites": [["Cd", "4e", 0, 0.1149, 0.25], ["Ni", "4c", 0.25, 0.25, 0], ["C", "8f", 0.0171, 0.4704, 0.5522], ["C", "8f", 0.1373, 0.299, 0.6511], ["C", "8f", 0.1611, 0.1805, 0.0788], ["C", "8f", 0.1791, 0.1282, 0.9024], ["C", "8f", 0.233, 0.1944, 0.6482], ["O", "8f", 0.0969, 0.3619, 0.5549], ["N", "8f", 0.1073, 0.1363, 0.1305], ["N", "8f", 0.1343, 0.0519, 0.8394], ["N", "8f", 0.1528, 0.2464, 0.3698], ["H", "8f", 0.073, 0.4409, 0.9332], ["H", "8f", 0.0688, 0.458, 0.1099], ["H", "8f", 0.0532, 0.256, 0.6663], ["H", "8f", 0.1054, 0.3122, 0.3993], ["H", "8f", 0.186, 0.1789, 0.4256], ["H", "8f", 0.1833, 0.3705, 0.7103], ["H", "8f", 0.1843, 0.1238, 0.5891], ["H", "8f", 0.2365, 0.357, 0.2796]], "relaxed_in": "r²SCAN+rVV10", "starting_structure": "a measured one from the Crystallography Open Database"}, "values": {"conductivity_W_per_m_K": null}, "ground_state": {"method": "r²SCAN+rVV10", "program": "dft", "energy_above_hull_meV_per_atom": 220, "magnetic_order": "none"}, "notes_on_the_results": {"notes": ["The conductivity isn't settled, since at 600 K the calculated widths of its phonons are on average 70.0% of their frequencies, counting none as over 100%, and we trust this perturbation theory only up to 8%. Without four-phonon scattering, whose calculated rates are unsure once they are so high, the mean width would be 9.7%. The fitted force constants give no imaginary phonon.", "The solution itself came to 4.86 W/(m K), as a mean over directions. That and the figures below may be far off, and count as no values. In our tests, crystals that were too anharmonic mostly came out at 0.4 to 0.9 times their measured conductivities, but CuI at 4 times. The force constants were fitted to the forces in 70 randomly displaced supercells, with Born charges found by perturbation theory with r²SCAN.", "By direction, the solution came to 3.95 W/(m K) along a, 5.31 along b and 5.29 along c.", "The heat capacity is 2.53 MJ/(m³ K). In displacements as large as classical thermal motion's, the cubic forces are 21% of the harmonic ones. The strongest bonds set that figure, which says little of a loosely held atom. Over all the modes, most of which carry little heat, the phonons' widths are on average 70.0% of their frequencies, and would be 9.7% without four-phonon scattering. Four-phonon collisions make 83% of the scattering of those that carry the heat.", "Half of the heat is carried by phonons below 30 cm⁻¹, and nine tenths below 160, in a spectrum that reaches 3532 and whose widest gap runs from 2225 to 2899. Half is carried by free paths of over 0.26 nm, in modes that hold 0.44% of the heat capacity. Half is carried by phonons that are faster than 1.6 km/s, and half by those that live longer than 0.18 ps. These medians follow whichever modes still carry the heat, so more scattering can raise them.", "By frequency, in steps of 50 cm⁻¹ from zero, the shares of the heat are 74, 8, 7, 4, 0, 0, 0, 0, 0 and 1%, with 5% above 500. By branch, counted from the lowest at each wavevector, the first 6 carry 37, 18, 5, 6, 5 and 1%, and the other 210 together 27%.", "These are the 8 modes with the largest shares of the heat on this mesh of 90 wavevectors, each with its number of equivalent wavevectors, its frequency, speed and lifetime, and their joint share: branch 1 at q = (1/3, 1/5, 0), ×4, 17 cm⁻¹, 1.7 km/s, 0.86 ps, 10.4%; branch 1 at q = (1/3, 1/5, −1/3), ×4, 18 cm⁻¹, 1.7 km/s, 0.48 ps, 5.6%; branch 1 at q = (1/3, 0, 0), ×2, 20 cm⁻¹, 1.7 km/s, 0.70 ps, 5.3%; branch 2 at q = (0, 2/5, 1/3), ×4, 31 cm⁻¹, 1.6 km/s, 0.48 ps, 3.5%; branch 1 at q = (1/3, 0, −1/3), ×2, 19 cm⁻¹, 1.9 km/s, 0.34 ps, 3.5%; branch 1 at q = (0, 1/5, 1/3), ×4, 17 cm⁻¹, 1.6 km/s, 0.34 ps, 3.1%; branch 1 at q = (1/3, 1/5, 1/3), ×4, 23 cm⁻¹, 1.0 km/s, 0.81 ps, 2.6%; branch 2 at q = (1/3, 1/5, 0), ×4, 23 cm⁻¹, 1.6 km/s, 0.22 ps, 2.3%. The modes nearest Γ also stand for the longer waves that the mesh misses, so their shares, and those of the lowest frequencies, depend on the mesh. The four-phonon rates are sampled at random, so the lifetime and share of a mode that is scattered mostly that way can be far off.", "It would be 3% higher without four-phonon scattering, the same with one isotope of each element, and the same by relaxation times. Tunnelling between modes gives 100% of it, or 4.8 W/(m K), which is left out of the shares of the heat above. In grains of 100 nm, whose walls scatter every phonon, it is 4.86 W/(m K), or 100% as much. That includes 4.8 W/(m K) of tunnelling, which was calculated again with the walls' scattering added to the modes' widths. Of the heat in those grains, tunnelling aside, half is carried below 30 cm⁻¹ and nine tenths below 160, and the lowest three branches carry 61%. With tunnelling, the conductivity within such a grain is 3.95 W/(m K) along a, 5.31 along b and 5.29 along c. Tunnelling isn't calculated again for the mean values without four-phonon scattering and with one isotope of each element, but is held at 4.8 W/(m K).", "By the fitted force constants, the lowest optical mode at Γ is 29 cm⁻¹, moving the atoms mostly along b, with 50% of its kinetic energy on C (17% on C1 and 16% on C2), 20% on O and 13% on N; and the lowest mode of the waves that double the cell, at q = (0, 0, 1/2), is 20 cm⁻¹, with 30% of its kinetic energy on Cd, 27% on C and 23% on N. Under 40 cm⁻¹ the fit can be off by tens of cm⁻¹, and can hide a weak instability. A mode can be low because its atoms are heavy, so these shares needn't show which atom is held most loosely.", "At 600 K its phonons are strongly damped. Heat then also shifts their frequencies, which is left out, and can change the value by a third or more. The widths and the four-phonon share may be too high, and the conductivity too low, since the crystal has stiff bonds, with phonons up to 3532 cm⁻¹, and where such bonds swing, as in a molecular ion, this method can overstate four-phonon scattering. Hydrogen's zero-point motion is large, and its effect on the force constants is left out. In our test, r²SCAN gave LiH 1.5 times its measured conductivity, and NaH 3 times a pressed pellet's.", "In its harmonic spectrum, by frozen waves, a mode at Γ or on the zone's boundary is too soft, beside the calculation's noise, to be sure of its frequency or that it's real."]}, "run_times": {"this_property": ["Drawing of randomly displaced supercells: 17 s on 4 vCPUs (AMD EPYC).", "r²SCAN+rVV10 single point, 74 runs: from 10 s (216 atoms, 2 k-points) to 2.3 min (288 atoms, 2 k-points) on 16 vCPUs, summing to 45 min.", "r²SCAN DFPT permittivity and Born charges with their ground state (72 atoms, 18 k-points, further k-points of its own for the field's response): 54 s on 16 vCPUs (Intel Xeon).", "phono3py and FourPhonon, phonon Boltzmann transport with three-phonon scattering and randomly sampled four-phonon processes, after a fit of force constants to given forces (72 atoms, 90 three-phonon q-points): 47 min on 32 vCPUs (AMD EPYC).", "Together these used 37 vCPU-hours."]}}